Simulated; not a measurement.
{"formula": "Tl3BO3", "space_group": "P6_3/m", "property": "band gap under pressure", "method": {"name": "r²SCAN, from cells of slightly less and more volume with the shape and atoms relaxed, at 0 K", "program": "dft", "known_error": "In our tests of r²SCAN on nine mostly stiff crystals without moments, the gap's dE/d ln V was on average 1.0 eV from the measured one and its dE/dP 7 meV per GPa, though a soft crystal's error per GPa can be many times that."}, "notes": ["The slopes leave out spin–orbit coupling, which can change them.", "The remaining notes are on the crystal's structure and ground state.", "The gap in r²SCAN is typically 20 to 30% too narrow, by our tests."], "caution": "Some of these results are doubtful; see the notes after them.", "values": {"gap_slope_with_pressure_meV_per_GPa": -38.4, "gap_slope_with_log_volume_eV": 0.99, "least_direct_gap_slope_with_log_volume_eV": null, "hydrostatic_bulk_modulus_GPa": 25.8}, "structure": {"cell": {"a": 9.317, "c": 3.737}, "sites": [["Tl", "6h", 0.3567, 0.0588, 0.25], ["B", "2c", "1/3", "2/3", 0.25], ["O", "6h", 0.1621, 0.5906, 0.25]], "relaxed_in": "r²SCAN", "starting_structure": "a measured one from the Crystallography Open Database"}, "ground_state": {"method": "r²SCAN", "program": "dft", "energy_above_hull_meV_per_atom": 0, "band_gap_eV": 1.65, "band_gap_with_spin_orbit_eV": 1.63, "magnetic_order": "none"}, "notes_on_the_results": {"notes": ["With 2% less and more volume (steps of 0.02 in ln V), and the shape and atoms relaxed, the pressure changes by +0.54 and −0.49 GPa, which is a bulk modulus of 25.8 GPa. Each 1% of volume changes a by 0.30% and c by 0.41%.", "The r²SCAN gap changes by −19 meV when squeezed and by +21 meV when stretched, so dE/d ln V is 0.99 eV and dE/dP is −38.4 meV per GPa.", "The least direct gap changes by +11 meV when squeezed and by −3 meV when stretched. Those make no single slope. The squeezed side alone gives a dE/d ln V of −0.54 eV and the stretched side −0.13, and neither counts as a result.", "A slope of under 1 eV in the volume is within the method's error, so even its sign is unsure."]}, "run_times": {"this_property": ["r²SCAN relaxation in a fixed cell, 7 runs (14 atoms, 160 k-points): from 7 s (1 step) to 14 s (4 steps) on 16 vCPUs (AMD EPYC), summing to 74 s.", "r²SCAN single point with band energies, 3 runs (14 atoms, 54 k-points): from 12 s (bands at 34 k-points) to 12 s (bands at 33 k-points) on 4 vCPUs (AMD EPYC), summing to 36 s.", "Together these used 22 vCPU-minutes."]}}